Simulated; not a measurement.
{"formula": "K3(B12H12)Cl", "space_group": "R-3m", "property": "refractive index and optical absorption", "method": {"name": "r²SCAN by independent particles, moved to HSE06's gap, without excitons, local fields, phonons or spin–orbit coupling", "program": "dft", "known_error": "In our tests on 54 crystals with direct gaps over 1.2 eV, it missed the refractive index measured below the gap by 3% on average, while Abbe numbers were about a quarter too high, and absorption near the edge was often only half the measured."}, "notes": ["The onsets rest on HSE06's gap, which is too narrow in such halides, and leave out excitons, which lower a real edge and so take back part of that error. In our tests on five, that gap lay from 1.5 eV under the measured edge of absorption to 0.3 above it.", "The remaining notes are on the crystal's structure and ground state.", "The gap in r²SCAN is typically 20 to 30% too narrow, by our tests."], "structure": {"cell": {"a": 9.868, "c": 11.029}, "sites": [["K", "9d", 0.5, 0, 0.5], ["B", "18h", 0.0597, 0.9403, 0.3786], ["B", "18h", 0.097, 0.903, 0.5291], ["H", "18h", 0.1014, 0.8986, 0.2922], ["H", "18h", 0.1655, 0.8345, 0.552], ["Cl", "3a", 0, 0, 0]], "relaxed_in": "r²SCAN", "starting_structure": "a guess, made by putting other elements into a known structure and scaling its cell"}, "values": {"refractive_index_at_long_wavelengths": 1.75, "electronic_permittivity": 3.07, "refractive_index_at_589_nm": 1.78, "refractive_index_at_589_nm_by_polarisation": {"across c": 1.78, "along c": 1.77}, "birefringence_at_long_wavelengths": 0.006, "birefringence_at_589_nm": 0.007, "abbe_number": 43, "onset_of_direct_absorption_at_1_per_μm_eV": 6.66, "onset_above_band_gap_eV": 0.19, "onset_of_direct_absorption_at_10_per_μm_eV": 7.39, "direct_absorption_at_589_nm_per_μm": 0, "efficiency_of_an_ideal_solar_cell_0.5_μm_thick_by_direct_absorption_percent": 0.0}, "ground_state": {"method": "r²SCAN", "program": "dft", "energy_above_hull_meV_per_atom": 7, "magnetic_order": "none"}, "notes_on_the_results": {"notes": ["Every transition is moved up by 0.74 eV, which makes the least direct gap 6.54 eV, as in HSE06. The band gap in HSE06 is 6.47 eV, and without phonons nothing is absorbed between the two.", "The transition across r²SCAN's least direct gap, at Γ, is weak: its Kane energy 2|p|²/m is 0.73 eV, as a mean over polarisations (0.00 across c and 2.2 along c). The first transition at that point whose mean Kane energy is 1 eV or more lies 0.11 eV higher.", "The polarisations' onsets lie close together: their spread, from where one reaches 1 per μm to where all do, is 0.06 eV.", "Up to 14 eV, the mean ε₂, smoothed by 0.1 eV, has peaks of 8.9 at 8.3 eV and 5.6 at 10.7 eV."]}, "run_times": {"this_property": ["HSE06 single point with band energies (28 atoms, 3×3×3 k-mesh, bands at 3 k-points): 13 s on 16 vCPUs (AMD EPYC).", "r²SCAN single point with independent-particle optics (28 atoms, 54 k-points, 118 bands, k·p interpolation between the k-points): 35 s on 4 vCPUs (AMD EPYC).", "r²SCAN single point with independent-particle optics (28 atoms, 54 k-points, 1 k-point for the optics, 52 empty bands): 12 s on 4 vCPUs (AMD EPYC).", "Together these used 6.6 vCPU-minutes."]}}